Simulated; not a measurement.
{"formula": "MnV3(PO4)4", "space_group": "Pm", "property": "dielectric response", "method": {"name": "PBEsol+U (U = 3.9 eV on Mn and 2.4 eV on V) perturbation theory, at 0 K, in its magnetic order", "program": "dft", "known_error": "In our tests of PBEsol on magnetic insulators, nearly all with a U, the electronic permittivity was typically 17% above the measured one (17 crystals, whose mean errors ran from 5 to 40%), and the static one typically 15% off, mostly too high, and at worst by about 43% (19, many measured at room temperature)."}, "notes": ["The indices and the reflectance, at normal incidence, hold well below the gap and above the vibrations, and the polarisability is by Clausius and Mossotti's relation. A single permittivity is a mean over directions, and the single index and the reflectance follow from the mean electronic permittivity. The principal indices are listed lowest first, and the birefringence is their spread.", "Tensors have x along a and y in the plane of a and b, and a Born tensor is that of the atom at its site's listed position, with a row for each direction of the field. An element's sites are numbered in the structure's order.", "The listed frequencies are harmonic, at Γ and transverse, with each degenerate set given once. Stability away from Γ wasn't calculated.", "The remaining notes are on the crystal's structure and ground state.", "In our tests on oxides, the gap in r²SCAN with a U missed measured ones by 0.5 eV on average, and was about as often too wide as too narrow.", "r²SCAN+U can choose the wrong magnetic order, or give one to a crystal that really has none."], "caution": "Some of these results are doubtful; see the notes after them.", "structure": {"cell": {"a": 4.837, "b": 5.797, "c": 9.898, "beta": 90.77}, "sites": [["Mn", "1a", 0.0215, 0, -0.0006], ["V", "1a", 0.4383, 0, 0.5063], ["V", "1b", 0.5278, 0.5, 0.0552], ["V", "1b", 0.9392, 0.5, 0.5426], ["P", "1a", 0.5453, 0, 0.1873], ["P", "1a", 0.8716, 0, 0.6788], ["P", "1b", 0.0928, 0.5, 0.8735], ["P", "1b", 0.3668, 0.5, 0.3675], ["O", "1a", 0.178, 0, 0.6502], ["O", "1a", 0.2375, 0, 0.1711], ["O", "1a", 0.6307, 0, 0.3347], ["O", "1a", 0.811, 0, 0.8265], ["O", "1b", 0.1189, 0.5, 0.7213], ["O", "1b", 0.3002, 0.5, 0.2166], ["O", "1b", 0.6751, 0.5, 0.3937], ["O", "1b", 0.7877, 0.5, 0.9091], ["O", "2c", 0.2548, 0.2996, 0.9445], ["O", "2c", 0.2206, 0.2949, 0.4413], ["O", "2c", 0.6835, 0.211, 0.1122], ["O", "2c", 0.7229, 0.2058, 0.6031]], "relaxed_in": "r²SCAN+U (U = 1.7 eV on Mn and 1 eV on V)", "starting_structure": "a calculated one from the Materials Project"}, "values": {"static_permittivity": null, "electronic_permittivity": 5.73, "ionic_permittivity": null, "refractive_index": 2.39, "principal_refractive_indices": [2.175, 2.493, 2.498], "birefringence": 0.323, "reflectance_below_the_gap": 0.169, "electronic_polarisability_Å3_per_formula_unit": 40.7, "static_permittivity_tensor": null, "electronic_permittivity_tensor": [[4.76, 0, -0.21], [0, 6.22, 0], [-0.21, 0, 6.21]], "born_charges_e": [{"site": "Mn", "mean": 2.54, "tensor": [[2.34, 0, 0.18], [0, 2.58, 0], [0.37, 0, 2.7]]}, {"site": "V1", "mean": 3.22, "tensor": [[3.67, 0, -0.17], [0, 2.82, 0], [-0.28, 0, 3.17]]}, {"site": "V2", "mean": 5.01, "tensor": [[4.45, 0, -0.41], [0, 5.84, 0], [-1.21, 0, 4.73]]}, {"site": "V3", "mean": 3.75, "tensor": [[3.7, 0, 0.16], [0, 3.38, 0], [0.33, 0, 4.18]]}, {"site": "P1", "mean": 3.92, "tensor": [[2.83, 0, 0.09], [0, 6.23, 0], [-0.02, 0, 2.69]]}, {"site": "P2", "mean": 4.19, "tensor": [[4.11, 0, 0.29], [0, 2.89, 0], [-0.93, 0, 5.57]]}, {"site": "P3", "mean": 4.54, "tensor": [[4.79, 0, 0.65], [0, 2.66, 0], [-0.67, 0, 6.19]]}, {"site": "P4", "mean": 3.42, "tensor": [[3.71, 0, -0.89], [0, 2.83, 0], [0.78, 0, 3.73]]}, {"site": "O1", "mean": -2.11, "tensor": [[-3.01, 0, 1.17], [0, -0.86, 0], [1.77, 0, -2.45]]}, {"site": "O2", "mean": -1.43, "tensor": [[-1.98, 0, -0.6], [0, -1.32, 0], [-0.29, 0, -0.99]]}, {"site": "O3", "mean": -1.32, "tensor": [[-1.0, 0, 0.01], [0, -1.16, 0], [0.1, 0, -1.8]]}, {"site": "O4", "mean": -2.07, "tensor": [[-1.14, 0, 0.04], [0, -1.02, 0], [0.01, 0, -4.05]]}, {"site": "O5", "mean": -2.34, "tensor": [[-1.23, 0, -0.43], [0, -0.96, 0], [-0.52, 0, -4.83]]}, {"site": "O6", "mean": -1.66, "tensor": [[-1.21, 0, 0.89], [0, -0.89, 0], [0.23, 0, -2.88]]}, {"site": "O7", "mean": -1.76, "tensor": [[-2.69, 0, -0.97], [0, -0.89, 0], [-1.12, 0, -1.7]]}, {"site": "O8", "mean": -2.23, "tensor": [[-3.32, 0, 1.29], [0, -0.73, 0], [2.34, 0, -2.63]]}, {"site": "O9", "mean": -1.9, "tensor": [[-2.05, -0.08, -0.83], [-0.15, -1.76, 0.25], [-0.72, -0.03, -1.89]]}, {"site": "O10", "mean": -1.7, "tensor": [[-1.85, 0.32, 0.66], [0.3, -2.02, 0.21], [0.56, -0.05, -1.24]]}, {"site": "O11", "mean": -2.27, "tensor": [[-1.26, 0.33, 0.08], [0.39, -4.62, 1.25], [0.35, 0.37, -0.92]]}, {"site": "O12", "mean": -1.97, "tensor": [[-1.84, -0.37, -0.55], [-0.44, -2.31, 0.33], [-0.63, 0.05, -1.77]]}], "infrared_active_frequencies_cm-1": [13, 70, 99, 114, 137, 142, 152, 157, 165, 177, 185, 188, 206, 207, 219, 230, 238, 254, 261, 277, 281, 291, 297, 298, 307, 309, 322, 332, 334, 353, 362, 371, 375, 383, 384, 390, 407, 469, 476, 483, 488, 494, 505, 522, 539, 540, 550, 559, 572, 615, 624, 635, 667, 771, 854, 880, 894, 902, 907, 922, 945, 988, 1010, 1052, 1060, 1069, 1099, 1147, 1175], "permittivity_that_each_adds": null, "other_optical_frequencies_cm-1": [], "highest_polar_longitudinal_frequency_cm-1": 1218}, "ground_state": {"method": "r²SCAN+U", "program": "dft", "energy_above_hull_meV_per_atom": 44, "magnetic_order": "ferromagnetic"}, "notes_on_the_results": {"notes": ["In r²SCAN+U the gap is under 0.3 eV, so the crystal was relaxed again in PBEsol+U, with a U of 3.9 eV on Mn and 2.4 eV on V. These results are for that crystal, and the structure that is given is the one from which it began. The new cell is 0.5% larger, and its gap on the k-mesh is 0.24 eV.", "The least direct gap is only 0.39 eV in PBEsol+U, whose gaps are usually too narrow, so the electronic permittivity and the figures that grow with it may be too large. In our tests r²SCAN's ε∞ was 7% above measurement in GaAs, but 29% in Cu₂O, whose band edge has d states.", "The static permittivity is too unsure to count as a result. A polar vibration, at 13 cm⁻¹, is too near zero to tell whether the crystal would distort, since for such a vibration a real frequency under 28 cm⁻¹ can't be told from an imaginary one. As calculated, the static permittivity would be 74.0 along b, and from 8.84 to 11.7 in the plane of a and c, with a mean of 31.5. The polar vibrations' mean frequency, weighted by what each adds and taken over inverse squares, is only roughly 15 cm⁻¹.", "The lowest optical vibration's kinetic energy is 66% O and 23% V, and the highest one's 60% O and 40% P.", "In this method a strain lowers the structure's energy, so it is mechanically unstable, and these values are for it undistorted.", "With so narrow a gap the electronic permittivity can be far off.", "A separate calculation in HSE06, on the structure that is given, gave a mean electronic permittivity of 4.02. HSE06 was usually the nearer to measurement in our tests on magnets, so this record's electronic permittivity and indices may be too high by more than its known error says. But with so narrow a gap HSE06's can be far off too."]}, "run_times": {"this_property": ["PBEsol+U single point, 4 runs (24 atoms, spin-polarised): from 7 s (16 k-points, light settings) to 20 s (36 k-points) on 4 vCPUs (AMD EPYC), summing to 50 s.", "PBEsol+U single point (24 atoms, 128 k-points, spin-polarised): 34 s on 16 vCPUs (Intel Xeon).", "PBEsol+U search for the lowest filling of the orbitals, 2 runs (24 atoms, 12 k-points, spin-polarised, light settings): 12 to 52 s each on 4 vCPUs (AMD EPYC).", "PBEsol+U relaxation (24 atoms, 72 k-points, spin-polarised, 8 steps): 49 s on 16 vCPUs (Intel Xeon).", "PBEsol+U single point with band energies, 2 runs (24 atoms, 128 k-points, spin-polarised): 32 s (bands at 15 k-points) and 96 s (bands at 120 k-points) on 16 vCPUs (Intel Xeon).", "PBEsol+U DFPT Γ-point phonons, permittivity and Born charges with their ground state (24 atoms, 128 k-points, further k-points of its own for the field's response, spin-polarised): 29 min on 16 vCPUs (Intel Xeon).", "PBEsol+U DFPT Γ-point phonons with their ground state (24 atoms, 504 k-points, spin-polarised): 25 min on 16 vCPUs (AMD EPYC).", "Together these used 16 vCPU-hours."]}}